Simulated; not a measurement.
{"film": "amorphous In–Ga–Zn oxide (In:Ga:Zn = 1:2:1)", "defect": "one added H", "method": "Plane-wave PAW DFT in VASP 6.6.1, with the potentials In_d, Ga_d_GW, Zn, O and H, at 450 eV, in a periodic amorphous cell of about 72 metal atoms, made self-consistent at the one k-point (¼, ¼, ¼). Each run begins with a rough one in PBEsol, which in a charged cell gives a BRMIX warning, as it starts from neutral atoms. Every run is a single point at a structure that r²SCAN relaxed in our DFT code, in a cell that a learned potential had quenched. A defect's structure is a minimum from a search about one site. It needn't be the lowest there, nor its charge the stable one. The cell has one defect for about 100 O, and a uniform background cancels any charge. Its O are matched to the perfect film's by the least movement, which also names any vacant site, and a distance from the defect is from the nearest of that site and its H. r²SCAN and LAK are meta-GGAs, and HSE06 is a screened hybrid. A quadrupole coupling, as NMR sees it, is C_Q = eQV_zz/h, where V_zz is the largest principal value in size of the electric field gradient at the nucleus, with the atoms at rest and no spin. η is that tensor's asymmetry, from 0 to 1, and near 1 the sign of C_Q means little. Q is 2.85783 for ²H, −25.58 for ¹⁷O, 772 for ¹¹⁵In, 107 for ⁷¹Ga and 122 for ⁶⁷Zn, in mb (Pyykkö, Mol. Phys. 116, 1328, 2018), the last good to 8%. The cores are frozen, so their polarisation is left out. The atoms described are any H, any hydroxyl's O, the nearest metal to any H on metal and, where electrons are trapped, the nearby metal or pair of metals whose spheres gain most s electrons in r²SCAN. Beside an H, those must also match the metals that hold the electrons in our DFT code. If that leaves no O or no metal, the most changed one is added, which is that within 4 Å whose 1s level the defect moves most, up or down. In, Ga and Zn count as bonded to O within 2.65, 2.35 and 2.5 Å, and to H within 2.45, 2.2 and 2.25, and H to O within 1.3.", "film's_making": "The film is modelled by 8 cubic, periodic and stoichiometric cells of 171 atoms, with no surface and no hydrogen of their own. A learned potential cooled each from a melt, at 10 K/ps from 1,900 to 700 K, at no pressure. r²SCAN relaxed the cells to zero pressure, though a cube keeps a shear stress of about 1 GPa, and aged them: it put a vacancy (neutral, and +2) or a proton at each O, or a hydride beside each metal atom, relaxed, undid that and relaxed again, and kept any form that was over 0.04 eV lower with no O–O or metal–metal bond. A wider search can still find lower ones. A sputtered or ALD film isn't made so, and its structure may differ.", "known_errors": "Against PySCF's r²SCAN with all electrons in 11 small molecules, the gradients at In, Ga and Zn were on average 10 to 12% too small with the usual potentials, and 2 to 4% with semicore ones, which free the next s and p shells. With either they were about 4% too small at O, and 3% too large at H. In four cells of amorphous InGaZnO₄, semicore potentials raised In's by 10%, Ga's by 9% and Zn's by 4%. No value here is corrected for that. In five defects' cells with the usual potentials, a cutoff of 600 eV or four k-points moved an element's in r²SCAN by under 1% on average. No larger cell was tried, and no second code has repeated a film.", "lab_check": "Against seven measured couplings of Zn, Ga and O in crystalline oxides and hydroxides, r²SCAN's median miss was 20%, which misses our bar of 15%, LAK's 20% and HSE06's 18%. r²SCAN's were 20 to 26% too small at three Ga, 43% at the one Zn, and up to 17% too large at three O. With semicore potentials, which we tried afterwards, its median miss was 18%. We found none at In or H, or in a film.", "series": "Quadrupole couplings: added H atoms in amorphous In–Ga–Zn oxide (In:Ga:Zn = 1:2:1)", "cell": {"name": "cell 2, site 80", "atoms_with_no_defect": "In18 Ga36 Zn18 O99", "side_Å": 12.88, "film's_density_g/cm³": 5.66}, "charge": "−1", "hydrogen_is": "H on metal", "atoms_within_4_Å_of_the_defect_or_described_below,_by_their_numbers_in_this_cell,_xyz_in_Å": "H 171: 0.00 0.00 0.00; Zn 66: 1.50 0.33 -0.40; Ga 40: -1.39 0.79 -0.82; O 73: -1.29 2.07 0.67; O 110: -2.22 -0.58 1.09; O 151: -1.75 -0.76 -1.70; O 131: 2.14 -1.39 -1.02; O 88: -0.36 1.91 -1.96; O 80: 0.03 0.76 2.73; In 10: -1.82 -2.47 -0.60; O 132: 2.81 0.01 1.39; O 116: 2.41 2.06 -0.17; Ga 39: -1.58 -0.15 2.76; Ga 42: 0.00 2.50 1.99; O 109: 1.32 -2.22 2.04; In 1: 1.63 -0.46 3.13; O 87: -3.23 1.41 -1.09; Ga 38: 1.59 -3.06 -1.45; In 12: 3.05 -2.05 0.83; O 134: -0.20 -3.46 -1.65; In 8: -0.57 3.72 -0.99; Ga 29: -0.26 -3.07 2.41", "about_this_form": ["This form came from a search for H on metal, which usually isn't the lowest at this charge: in r²SCAN a hydroxyl beside a metal–metal bond is often lower."], "nuclei": [{"nucleus": "²H of atom 171", "is": "an H on metal", "neighbours_(and_how_many_O_each_metal_has)": "Zn at 1.59 Å (3 O), Ga at 1.79 Å (4 O); nearest O at 2.53 and 2.55 Å", "C_Q_MHz": {"r²SCAN": 0.07, "LAK": 0.072, "HSE06": 0.072}, "η": {"r²SCAN": 0.39, "LAK": 0.39, "HSE06": 0.4}}, {"nucleus": "¹⁷O of atom 87", "is": "the most changed O within 4 Å", "neighbours_(and_how_many_O_each_metal_has)": "Ga at 1.85 Å (4 O), Ga at 1.96 Å (4 O), In at 2.11 Å (6 O)", "from_the_defect_Å": 3.69, "in_the_perfect_film": "Ga at 1.86 Å (5 O), Ga at 1.89 Å (4 O), In at 2.22 Å (6 O)", "moved_from_there_Å": 0.18, "in_the_perfect_film_in_r²SCAN": {"C_Q_MHz": 4.82, "η": 0.65}, "C_Q_MHz": {"r²SCAN": 4.87, "LAK": 4.65, "HSE06": 4.99}, "η": {"r²SCAN": 0.51, "LAK": 0.52, "HSE06": 0.51}}, {"nucleus": "⁶⁷Zn of atom 66", "is": "the nearest metal to an H on metal", "neighbours": "O at 1.94, 1.96 and 2.24 Å; H at 1.59 Å; nearest metal Ga at 2.91 Å", "from_the_defect_Å": 1.59, "in_the_perfect_film": "O at 1.92, 2.09, 2.15, 2.17 and 2.32 Å; nearest metal Ga at 2.83 Å", "moved_from_there_Å": 0.75, "in_the_perfect_film_in_r²SCAN": {"C_Q_MHz": 28.4, "η": 0.71}, "C_Q_MHz": {"r²SCAN": 36.1, "LAK": 36.8, "HSE06": 37.0}, "η": {"r²SCAN": 0.29, "LAK": 0.28, "HSE06": 0.29}}], "other_atoms_within_4_Å": {"columns": "the atom (and its neighbours), its distance from the defect in Å, C_Q in MHz in the perfect film in r²SCAN, the same here in r²SCAN, LAK and HSE06, and η here in r²SCAN", "rows": ["Ga 40 (4 O and 1 H, was 5 O) 1.79 -29.6 -19.5 -19.7 -20.1 0.72", "O 73 (In2Ga2) 2.53 3.46 3.72 3.61 3.80 0.78", "O 110 (InGa2, was InGa3) 2.55 4.02 4.36 4.16 4.51 0.67", "O 151 (In2Ga, was InGaZn) 2.55 5.59 5.81 5.37 6.08 0.19", "O 131 (InGaZn) 2.75 4.47 -4.28 -4.05 -4.37 0.89", "O 88 (InGaZn, was InGaZn2) 2.77 3.67 4.81 4.46 5.06 0.22", "O 80 (InGa2) 2.83 6.06 6.32 5.90 6.55 0.16", "In 10 (6 O) 3.13 -210 306 302 319 0.74", "O 132 (In2GaZn, was In2Ga) 3.14 5.50 -3.37 -3.21 -3.50 0.94", "O 116 (Ga2Zn) 3.17 4.05 3.89 3.64 4.02 0.23", "Ga 39 (4 O) 3.19 -5.9 -9.5 -9.5 -9.9 0.56", "Ga 42 (5 O) 3.20 12.7 13.2 13.3 13.7 0.58", "O 109 (In2Ga) 3.29 5.10 5.21 4.76 5.50 0.54", "In 1 (5 O) 3.56 -213 241 239 255 0.92", "Ga 38 (4 O) 3.74 -18.0 -17.7 -17.8 -18.7 0.65", "In 12 (6 O) 3.77 -82 97 94 102 0.46", "O 134 (In2GaZn) 3.84 3.06 3.40 3.21 3.59 0.56", "In 8 (6 O) 3.89 173 176 175 185 0.97", "Ga 29 (4 O) 3.91 17.2 15.8 15.8 16.4 0.86"]}, "run_times": ["r²SCAN ground state, with core levels and field gradients, in VASP, 2 runs (171 to 172 atoms): 745 to 780 s each on 16 vCPUs (AMD EPYC).", "LAK ground state, with core levels and field gradients, in VASP (172 atoms): 1,094 s on 16 vCPUs (AMD EPYC).", "HSE06 ground state, with core levels and field gradients, in VASP (172 atoms): 4,571 s on 16 vCPUs (AMD EPYC)."]}